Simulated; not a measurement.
{"material": "amorphous Hf₀.₆La₀.₄O₁.₈ on Ge", "family": "amorphous insulators on silicon, germanium and other cubic channels", "design": {"channel": "Ge", "host": "Hf", "guest": "La", "share": 0.4, "nitrogen": 0}, "what": "one periodic stack of amorphous Hf₀.₆La₀.₄O₁.₈ and Ge(001), with two interfaces", "formula": "Hf24La16Ge88O88", "method": "A stack is periodic, with two abrupt interfaces on Ge(001), and has no native oxide, interlayer, hydrogen or fixed charge. The insulator has just enough extra anions to take the electrons of the faces' cut bonds. The insulator was melted and quenched between the faces by the learned potential PET-MAD, with every mass set to 25 u, under restraints that keep the channel whole, its back bonds free of anions, the anions apart and the film unpolarised. Then r²SCAN relaxed it for up to about eight steps at one k-point, with the channel's inner planes held, and lined up the two sides by the potentials at their atoms. The insulator's edges are medians over 6 cells of the glass alone, which PET-MAD quenched and r²SCAN relaxed. They are from PBE0 with 1/ε∞ of exact exchange, in one snapshot of PET-MAD's zero-point and 300 K vibrations. The channel's edges are HSE06's at r²SCAN's lattice, with the valence edge raised as spin–orbit coupling raises r²SCAN's. The code is our DFT code, but for the channel's lattice and spin–orbit shift and the glass's ε∞, which are VASP's.", "check_against_measurements": {"summary": "This method failed its check, against internal photoemission from one group on 12 channels and photoemission from seven groups on silicon. Between channels, a change in the insulator's conduction edge over the channel's valence edge was 0.68 eV off (root mean square), where 0.5 was allowed and predicting no change gives 0.70. A change of insulator was 0.69 eV off for electrons, against 0.64, and 0.87 for holes, against 0.92. Without silica, both were about twice as far off as predicting no change. Against internal photoemission, the conduction edges of insulators other than silica lay 0.5 eV too low on silicon, on average, and 0.5 eV too high on germanium. Barriers for holes were 0.7 eV too high on average, and Al₂O₃'s and HfO₂'s on silicon 0.9 to 2.3 eV too high. Nine of the alloy channels weren't compared, SiGe among them. The channel's gap, which the barrier for electrons subtracts, is unchecked, as are the density, the permittivity and the bonds.", "properties": {}}, "caveats": ["The potential feels no long-range field, and it sets where the ions near the interface end up, and so the interface's dipole. Melting eight pairs again in r²SCAN moved their mean barriers by up to 0.7 eV, and the standard errors leave that out.", "A stack has a gap if r²SCAN gives it over 0.3 eV at its one k-point. The others are averaged in, and the mean is unsound if they are the majority.", "By our own rule, a cell is partly crystallised if its cations' strongest Bragg peak is over half a perfect crystal's. Glassy ones have 0.15 to 0.4 of it, and some lie between.", "The hybrid's gaps of these glasses can miss those of real films by about 2 eV either way. Silica's is 9.9 eV against a measured 8.9 (Afanas'ev and Stesmans, 2000)."], "against_photoemission": "This very pair wasn't compared. In the check's Hf₂La₂O₇ on Ge, the insulator's conduction edge over the channel's valence edge is 0.71 eV above one group's measured value, and the barrier for holes is 0.65 eV below what follows from that group's gap of the insulator. This design may miss by another amount.", "this_stack": {"electron_barrier_ev": 3.12, "hole_barrier_ev": 2.097, "r2scan_gap_at_one_k_point_ev": 0.39}, "mean_of_all_stacks": {"electron_barrier_ev": 2.794, "hole_barrier_ev": 2.423, "percent_with_a_gap": 70.0}, "partly_crystallised": false, "strongest_bragg_peak_of_the_cations": 0.272, "mean_atom_of_the_channel_faces": {"bonds_to_insulator_anions": 1.875, "bonds_to_insulator_cations": 0.0, "bonds_along_the_face": 0.125, "share_with_under_four_bonds": 0.0}, "largest_force_left_ev_angstrom": 0.395, "quench_ps": 13.8, "structure_from_learned_potential": {"lattice_angstrom": [[11.361, 0.0, 0.0], [0.0, 11.361, 0.0], [0.0, 0.0, 31.328]], "sites_fractional": [["Ge", 0.0476, 0.0486, 0.444], ["Ge", 0.2042, 0.2083, 0.4474], ["Ge", 0.9851, 0.4806, 0.4529], ["Ge", 0.2783, 0.779, 0.4562], ["Ge", 0.4798, 0.9885, 0.4434], ["Ge", 0.7803, 0.2591, 0.4533], ["Ge", 0.495, 0.509, 0.4546], ["Ge", 0.7152, 0.7115, 0.4674], ["Ge", 0.1237, 0.3744, 0.4065], ["Ge", 0.3637, 0.1259, 0.4027], ["Ge", 0.1284, 0.8737, 0.4091], ["Ge", 0.3768, 0.6343, 0.4078], ["Ge", 0.622, 0.3692, 0.413], ["Ge", 0.8815, 0.1271, 0.4035], ["Ge", 0.6275, 0.8598, 0.4117], ["Ge", 0.8633, 0.6246, 0.4138], ["Ge", 0.002, 0.2539, 0.3597], ["Ge", 0.2455, 0.9946, 0.3602], ["Ge", 0.9943, 0.7474, 0.3664], ["Ge", 0.2524, 0.5031, 0.3642], ["Ge", 0.5002, 0.2514, 0.3637], ["Ge", 0.7482, 0.9938, 0.3651], ["Ge", 0.5033, 0.7505, 0.362], ["Ge", 0.7457, 0.4975, 0.3654], ["Ge", 0.125, 0.125, 0.3173], ["Ge", 0.375, 0.375, 0.3173], ["Ge", 0.125, 0.625, 0.3173], ["Ge", 0.375, 0.875, 0.3173], ["Ge", 0.625, 0.125, 0.3173], ["Ge", 0.875, 0.375, 0.3173], ["Ge", 0.625, 0.625, 0.3173], ["Ge", 0.875, 0.875, 0.3173], ["Ge", 0.0, 0.0, 0.272], ["Ge", 0.25, 0.25, 0.272], ["Ge", 0.0, 0.5, 0.272], ["Ge", 0.25, 0.75, 0.272], ["Ge", 0.5, 0.0, 0.272], ["Ge", 0.75, 0.25, 0.272], ["Ge", 0.5, 0.5, 0.272], ["Ge", 0.75, 0.75, 0.272], ["Ge", 0.125, 0.375, 0.2267], ["Ge", 0.375, 0.125, 0.2267], ["Ge", 0.125, 0.875, 0.2267], ["Ge", 0.375, 0.625, 0.2267], ["Ge", 0.625, 0.375, 0.2267], ["Ge", 0.875, 0.125, 0.2267], ["Ge", 0.625, 0.875, 0.2267], ["Ge", 0.875, 0.625, 0.2267], ["Ge", 0.0, 0.25, 0.1813], ["Ge", 0.25, 0.0, 0.1813], ["Ge", 0.0, 0.75, 0.1813], ["Ge", 0.25, 0.5, 0.1813], ["Ge", 0.5, 0.25, 0.1813], ["Ge", 0.75, 0.0, 0.1813], ["Ge", 0.5, 0.75, 0.1813], ["Ge", 0.75, 0.5, 0.1813], ["Ge", 0.125, 0.125, 0.136], ["Ge", 0.375, 0.375, 0.136], ["Ge", 0.125, 0.625, 0.136], ["Ge", 0.375, 0.875, 0.136], ["Ge", 0.625, 0.125, 0.136], ["Ge", 0.875, 0.375, 0.136], ["Ge", 0.625, 0.625, 0.136], ["Ge", 0.875, 0.875, 0.136], ["Ge", 0.9973, 0.0019, 0.0866], ["Ge", 0.2486, 0.2557, 0.0907], ["Ge", 0.999, 0.4975, 0.0876], ["Ge", 0.26, 0.7445, 0.0893], ["Ge", 0.501, 0.9996, 0.0925], ["Ge", 0.7531, 0.2498, 0.0872], ["Ge", 0.502, 0.498, 0.0867], ["Ge", 0.7559, 0.7469, 0.0888], ["Ge", 0.1398, 0.3861, 0.0411], ["Ge", 0.3779, 0.1276, 0.0501], ["Ge", 0.1279, 0.8646, 0.0465], ["Ge", 0.3956, 0.6356, 0.0391], ["Ge", 0.6258, 0.3695, 0.0394], ["Ge", 0.8871, 0.144, 0.036], ["Ge", 0.6395, 0.8916, 0.048], ["Ge", 0.8665, 0.6114, 0.0398], ["Ge", 0.0577, 0.2435, 0.9888], ["Ge", 0.2451, 0.0111, 0.0068], ["Ge", 0.0195, 0.7216, 0.0005], ["Ge", 0.2451, 0.5343, 0.9935], ["Ge", 0.5051, 0.2237, 0.9984], ["Ge", 0.7324, 0.0302, 0.9967], ["Ge", 0.5426, 0.7693, 0.9964], ["Ge", 0.7518, 0.4771, 0.987], ["O", 0.633, 0.7111, 0.6533], ["O", 0.294, 0.0673, 0.6839], ["O", 0.9361, 0.9233, 0.5772], ["O", 0.8265, 0.4238, 0.5839], ["Hf", 0.6087, 0.1422, 0.5347], ["O", 0.5991, 0.1054, 0.9779], ["O", 0.4089, 0.3941, 0.5805], ["O", 0.7704, 0.1766, 0.5003], ["Hf", 0.3199, 0.3567, 0.7419], ["O", 0.892, 0.7743, 0.643], ["O", 0.3921, 0.5059, 0.7147], ["O", 0.7945, 0.8767, 0.7178], ["O", 0.7708, 0.9744, 0.9451], ["O", 0.7105, 0.0025, 0.5502], ["Hf", 0.5522, 0.8141, 0.8256], ["La", 0.9542, 0.7283, 0.7129], ["La", 0.2755, 0.8594, 0.6668], ["La", 0.2279, 0.0401, 0.5657], ["Hf", 0.5395, 0.4328, 0.8252], ["Hf", 0.0298, 0.2757, 0.8813], ["La", 0.3213, 0.6165, 0.5615], ["O", 0.4756, 0.7056, 0.7101], ["Hf", 0.8228, 0.0808, 0.8909], ["O", 0.5107, 0.6145, 0.5903], ["La", 0.7429, 0.8071, 0.5943], ["O", 0.1554, 0.9569, 0.8542], ["O", 0.5627, 0.9869, 0.8034], ["O", 0.1352, 0.6371, 0.9751], ["O", 0.0104, 0.8972, 0.7753], ["O", 0.834, 0.0697, 0.8269], ["O", 0.6399, 0.2478, 0.5872], ["O", 0.2629, 0.1982, 0.6066], ["O", 0.0645, 0.1877, 0.8257], ["Hf", 0.1857, 0.4786, 0.6484], ["O", 0.8702, 0.4145, 0.9584], ["La", 0.0072, 0.3877, 0.5577], ["O", 0.29, 0.9735, 0.9545], ["O", 0.4594, 0.2546, 0.7173], ["O", 0.6018, 0.5063, 0.768], ["Hf", 0.7914, 0.7842, 0.9222], ["O", 0.4565, 0.4103, 0.8818], ["O", 0.5705, 0.435, 0.652], ["Hf", 0.3904, 0.3066, 0.5284], ["O", 0.6646, 0.4922, 0.9387], ["O", 0.6549, 0.7375, 0.7813], ["Hf", 0.9556, 0.9436, 0.6421], ["O", 0.7363, 0.1299, 0.751], ["O", 0.2653, 0.9823, 0.7853], ["O", 0.3966, 0.8601, 0.8619], ["O", 0.8439, 0.6335, 0.901], ["O", 0.3084, 0.2079, 0.781], ["O", 0.9944, 0.1076, 0.9084], ["O", 0.3111, 0.6142, 0.6409], ["La", 0.6313, 0.4522, 0.5687], ["La", 0.8203, 0.2496, 0.6294], ["O", 0.7716, 0.6327, 0.7221], ["Hf", 0.491, 0.5921, 0.6566], ["O", 0.9042, 0.466, 0.7662], ["O", 0.9751, 0.4411, 0.8656], ["O", 0.7088, 0.4884, 0.8435], ["Hf", 0.9803, 0.8211, 0.8293], ["Hf", 0.9989, 0.3914, 0.7171], ["O", 0.8848, 0.3663, 0.4718], ["O", 0.5582, 0.3125, 0.5109], ["O", 0.8429, 0.2637, 0.8867], ["O", 0.6074, 0.5961, 0.481], ["Hf", 0.1605, 0.1836, 0.6607], ["O", 0.8414, 0.3438, 0.6941], ["O", 0.1183, 0.0951, 0.9887], ["O", 0.2902, 0.879, 0.5997], ["Hf", 0.668, 0.1196, 0.8132], ["O", 0.8933, 0.8932, 0.8805], ["Hf", 0.8192, 0.4591, 0.8954], ["O", 0.0715, 0.2235, 0.719], ["Hf", 0.7208, 0.031, 0.6928], ["Hf", 0.3199, 0.3303, 0.9087], ["O", 0.9055, 0.0753, 0.685], ["Hf", 0.7697, 0.5792, 0.7836], ["La", 0.4605, 0.0145, 0.914], ["O", 0.767, 0.9788, 0.6336], ["O", 0.0568, 0.3344, 0.6425], ["La", 0.1286, 0.52, 0.8185], ["O", 0.556, 0.0782, 0.4772], ["O", 0.163, 0.4988, 0.5866], ["O", 0.3248, 0.1544, 0.8785], ["O", 0.6458, 0.097, 0.8779], ["O", 0.051, 0.5126, 0.5005], ["O", 0.9362, 0.1849, 0.5699], ["O", 0.9553, 0.8018, 0.9579], ["Hf", 0.2682, 0.8294, 0.8187], ["O", 0.0829, 0.8618, 0.6801], ["O", 0.2455, 0.7233, 0.5052], ["La", 0.4218, 0.0582, 0.7438], ["O", 0.4205, 0.8056, 0.7811], ["O", 0.6751, 0.7198, 0.9684], ["O", 0.8997, 0.6888, 0.8025], ["O", 0.5918, 0.2761, 0.8025], ["O", 0.1228, 0.7326, 0.8453], ["O", 0.0578, 0.5413, 0.6856], ["La", 0.4569, 0.2482, 0.6365], ["La", 0.5174, 0.6226, 0.9109], ["O", 0.3145, 0.4833, 0.9462], ["O", 0.6459, 0.7913, 0.8815], ["O", 0.5695, 0.9396, 0.7031], ["O", 0.6499, 0.183, 0.6701], ["O", 0.254, 0.6654, 0.7828], ["O", 0.1958, 0.3575, 0.8638], ["O", 0.3916, 0.4713, 0.4946], ["O", 0.3717, 0.9018, 0.4711], ["O", 0.381, 0.4508, 0.7941], ["O", 0.2351, 0.2377, 0.5022], ["Hf", 0.42, 0.6212, 0.7658], ["O", 0.4643, 0.8026, 0.9497], ["La", 0.0956, 0.9426, 0.924], ["La", 0.9544, 0.0877, 0.7595], ["Hf", 0.6494, 0.771, 0.7145], ["O", 0.1206, 0.293, 0.939], ["O", 0.0145, 0.0219, 0.4979], ["O", 0.154, 0.4217, 0.7551], ["La", 0.6516, 0.3353, 0.7232], ["Hf", 0.8803, 0.0484, 0.5392], ["O", 0.0972, 0.0493, 0.6255], ["Hf", 0.2253, 0.1185, 0.8272], ["O", 0.7602, 0.7533, 0.5169], ["O", 0.4926, 0.6292, 0.8346], ["O", 0.2704, 0.3383, 0.6754], ["O", 0.418, 0.2309, 0.9519], ["O", 0.435, 0.1433, 0.5529]]}, "structure_after_r2scan": {"lattice_angstrom": [[11.361, 0.0, 0.0], [0.0, 11.361, 0.0], [0.0, 0.0, 31.328]], "sites_fractional": [["Ge", 0.0495, 0.0512, 0.4465], ["Ge", 0.2089, 0.2066, 0.4477], ["Ge", 0.9838, 0.4738, 0.4583], ["Ge", 0.2692, 0.7702, 0.4556], ["Ge", 0.4743, 0.9805, 0.448], ["Ge", 0.7736, 0.259, 0.4541], ["Ge", 0.4921, 0.508, 0.457], ["Ge", 0.7149, 0.7083, 0.4682], ["Ge", 0.1238, 0.3738, 0.408], ["Ge", 0.3677, 0.1223, 0.4036], ["Ge", 0.1232, 0.8742, 0.4101], ["Ge", 0.3752, 0.6303, 0.4082], ["Ge", 0.6163, 0.3683, 0.4141], ["Ge", 0.8802, 0.1263, 0.4058], ["Ge", 0.6265, 0.8605, 0.4122], ["Ge", 0.8669, 0.6203, 0.4143], ["Ge", 0.0008, 0.2532, 0.3613], ["Ge", 0.2451, 0.9933, 0.3615], ["Ge", 0.9936, 0.7469, 0.3665], ["Ge", 0.2502, 0.5016, 0.3643], ["Ge", 0.4996, 0.2496, 0.3638], ["Ge", 0.7487, 0.9942, 0.3655], ["Ge", 0.5018, 0.7491, 0.3629], ["Ge", 0.7443, 0.4955, 0.3666], ["Ge", 0.125, 0.125, 0.3173], ["Ge", 0.375, 0.375, 0.3173], ["Ge", 0.125, 0.625, 0.3173], ["Ge", 0.375, 0.875, 0.3173], ["Ge", 0.625, 0.125, 0.3173], ["Ge", 0.875, 0.375, 0.3173], ["Ge", 0.625, 0.625, 0.3173], ["Ge", 0.875, 0.875, 0.3173], ["Ge", 0.0, 0.0, 0.272], ["Ge", 0.25, 0.25, 0.272], ["Ge", 0.0, 0.5, 0.272], ["Ge", 0.25, 0.75, 0.272], ["Ge", 0.5, 0.0, 0.272], ["Ge", 0.75, 0.25, 0.272], ["Ge", 0.5, 0.5, 0.272], ["Ge", 0.75, 0.75, 0.272], ["Ge", 0.125, 0.375, 0.2267], ["Ge", 0.375, 0.125, 0.2267], ["Ge", 0.125, 0.875, 0.2267], ["Ge", 0.375, 0.625, 0.2267], ["Ge", 0.625, 0.375, 0.2267], ["Ge", 0.875, 0.125, 0.2267], ["Ge", 0.625, 0.875, 0.2267], ["Ge", 0.875, 0.625, 0.2267], ["Ge", 0.0, 0.25, 0.1813], ["Ge", 0.25, 0.0, 0.1813], ["Ge", 0.0, 0.75, 0.1813], ["Ge", 0.25, 0.5, 0.1813], ["Ge", 0.5, 0.25, 0.1813], ["Ge", 0.75, 0.0, 0.1813], ["Ge", 0.5, 0.75, 0.1813], ["Ge", 0.75, 0.5, 0.1813], ["Ge", 0.125, 0.125, 0.136], ["Ge", 0.375, 0.375, 0.136], ["Ge", 0.125, 0.625, 0.136], ["Ge", 0.375, 0.875, 0.136], ["Ge", 0.625, 0.125, 0.136], ["Ge", 0.875, 0.375, 0.136], ["Ge", 0.625, 0.625, 0.136], ["Ge", 0.875, 0.875, 0.136], ["Ge", 0.9959, 0.0016, 0.0879], ["Ge", 0.2466, 0.2571, 0.0917], ["Ge", 0.9972, 0.4987, 0.0887], ["Ge", 0.2576, 0.7453, 0.0901], ["Ge", 0.4991, 0.0003, 0.0939], ["Ge", 0.7512, 0.2511, 0.0887], ["Ge", 0.499, 0.4985, 0.0888], ["Ge", 0.7541, 0.7476, 0.09], ["Ge", 0.1333, 0.3843, 0.0423], ["Ge", 0.3726, 0.1251, 0.0521], ["Ge", 0.1248, 0.8651, 0.0474], ["Ge", 0.3888, 0.63, 0.0406], ["Ge", 0.6207, 0.3704, 0.0426], ["Ge", 0.8789, 0.1393, 0.0383], ["Ge", 0.6317, 0.887, 0.0497], ["Ge", 0.8612, 0.6112, 0.0414], ["Ge", 0.0425, 0.2382, 0.9949], ["Ge", 0.2395, 0.0127, 0.0084], ["Ge", 0.0145, 0.7209, 0.0035], ["Ge", 0.2394, 0.5296, 0.9941], ["Ge", 0.5021, 0.2228, 0.0033], ["Ge", 0.7226, 0.027, 0.0004], ["Ge", 0.5337, 0.762, 0.9998], ["Ge", 0.7388, 0.4815, 0.9902], ["O", 0.6485, 0.7284, 0.6582], ["O", 0.3139, 0.0946, 0.6747], ["O", 0.9394, 0.9361, 0.5786], ["O", 0.8308, 0.4303, 0.5884], ["Hf", 0.6007, 0.1451, 0.5396], ["O", 0.5946, 0.1071, 0.9817], ["O", 0.4184, 0.4059, 0.585], ["O", 0.7605, 0.1751, 0.5009], ["Hf", 0.3134, 0.3559, 0.7428], ["O", 0.9054, 0.7785, 0.6438], ["O", 0.3273, 0.5306, 0.7173], ["O", 0.8073, 0.8805, 0.7224], ["O", 0.7616, 0.9672, 0.9501], ["O", 0.7122, 0.0121, 0.5557], ["Hf", 0.5511, 0.8059, 0.826], ["La", 0.9668, 0.7312, 0.7135], ["La", 0.2674, 0.8929, 0.6564], ["La", 0.2059, 0.0559, 0.5594], ["Hf", 0.5486, 0.4337, 0.8246], ["Hf", 0.0215, 0.2596, 0.8849], ["La", 0.3245, 0.6541, 0.5665], ["O", 0.5066, 0.6745, 0.7202], ["Hf", 0.8163, 0.0701, 0.8948], ["O", 0.5325, 0.6323, 0.5909], ["La", 0.7479, 0.8089, 0.595], ["O", 0.2078, 0.9849, 0.8658], ["O", 0.5541, 0.9826, 0.8071], ["O", 0.1306, 0.6364, 0.9787], ["O", 0.0145, 0.8966, 0.7821], ["O", 0.8307, 0.0615, 0.8306], ["O", 0.6419, 0.2558, 0.5897], ["O", 0.2153, 0.2348, 0.5938], ["O", 0.0597, 0.1758, 0.8269], ["Hf", 0.2231, 0.5194, 0.6613], ["O", 0.8585, 0.4136, 0.9649], ["La", 0.0309, 0.3994, 0.5726], ["O", 0.2863, 0.9791, 0.9567], ["O", 0.4573, 0.264, 0.7196], ["O", 0.628, 0.492, 0.7702], ["Hf", 0.7828, 0.7766, 0.9264], ["O", 0.4598, 0.4225, 0.8816], ["O", 0.5717, 0.447, 0.6572], ["Hf", 0.3828, 0.3143, 0.5349], ["O", 0.6531, 0.4899, 0.942], ["O", 0.6803, 0.7417, 0.7891], ["Hf", 0.9577, 0.9488, 0.6439], ["O", 0.7355, 0.1247, 0.7544], ["O", 0.2636, 0.9955, 0.7884], ["O", 0.3988, 0.8385, 0.8654], ["O", 0.8403, 0.6262, 0.9073], ["O", 0.3124, 0.2151, 0.7827], ["O", 0.9914, 0.0902, 0.9093], ["O", 0.3369, 0.659, 0.646], ["La", 0.6371, 0.4564, 0.5669], ["La", 0.8184, 0.2564, 0.6324], ["O", 0.7867, 0.6359, 0.7265], ["Hf", 0.5162, 0.6116, 0.6559], ["O", 0.9167, 0.4599, 0.7701], ["O", 0.9719, 0.4299, 0.8713], ["O", 0.7115, 0.4874, 0.8482], ["Hf", 0.9599, 0.8181, 0.8323], ["Hf", 0.0085, 0.3834, 0.7148], ["O", 0.8687, 0.3725, 0.4719], ["O", 0.5487, 0.3079, 0.5137], ["O", 0.8361, 0.2544, 0.8938], ["O", 0.6078, 0.5942, 0.4822], ["Hf", 0.1615, 0.2001, 0.656], ["O", 0.8448, 0.3359, 0.7008], ["O", 0.1095, 0.0941, 0.9947], ["O", 0.2803, 0.8748, 0.5873], ["Hf", 0.6653, 0.1113, 0.8161], ["O", 0.8762, 0.8858, 0.8843], ["Hf", 0.8152, 0.451, 0.9006], ["O", 0.0854, 0.2174, 0.7174], ["Hf", 0.7226, 0.0284, 0.6955], ["Hf", 0.3371, 0.3277, 0.9084], ["O", 0.9049, 0.0801, 0.6858], ["Hf", 0.7814, 0.5719, 0.7856], ["La", 0.4546, 0.0014, 0.9111], ["O", 0.7678, 0.9712, 0.6372], ["O", 0.0376, 0.336, 0.6482], ["La", 0.0869, 0.5166, 0.8156], ["O", 0.5337, 0.0575, 0.4892], ["O", 0.1819, 0.5299, 0.5991], ["O", 0.3676, 0.167, 0.878], ["O", 0.6418, 0.0869, 0.881], ["O", 0.0499, 0.496, 0.5062], ["O", 0.9402, 0.1904, 0.5735], ["O", 0.9476, 0.7991, 0.9616], ["Hf", 0.2622, 0.8454, 0.8232], ["O", 0.0863, 0.8751, 0.6849], ["O", 0.2334, 0.71, 0.5035], ["La", 0.4181, 0.0618, 0.7446], ["O", 0.4114, 0.8055, 0.7827], ["O", 0.6672, 0.7124, 0.9732], ["O", 0.9256, 0.6647, 0.8083], ["O", 0.5948, 0.2704, 0.8069], ["O", 0.1092, 0.7795, 0.8587], ["O", 0.0729, 0.5473, 0.6919], ["La", 0.4643, 0.2565, 0.6396], ["La", 0.507, 0.6238, 0.9105], ["O", 0.3054, 0.4831, 0.946], ["O", 0.6372, 0.7843, 0.8848], ["O", 0.5752, 0.935, 0.7113], ["O", 0.6458, 0.1772, 0.6727], ["O", 0.2321, 0.6732, 0.7937], ["O", 0.1966, 0.3153, 0.8687], ["O", 0.3918, 0.4725, 0.4976], ["O", 0.3645, 0.8894, 0.4713], ["O", 0.3948, 0.4498, 0.7899], ["O", 0.2411, 0.2293, 0.5024], ["Hf", 0.3921, 0.6259, 0.7689], ["O", 0.4539, 0.7959, 0.954], ["La", 0.0994, 0.9251, 0.9226], ["La", 0.9609, 0.0851, 0.7611], ["Hf", 0.6621, 0.7716, 0.7218], ["O", 0.0859, 0.2904, 0.9449], ["O", 0.023, 0.0354, 0.5018], ["O", 0.1467, 0.4061, 0.7605], ["La", 0.6568, 0.324, 0.7284], ["Hf", 0.8789, 0.0605, 0.5412], ["O", 0.1154, 0.0421, 0.6282], ["Hf", 0.2343, 0.1418, 0.8329], ["O", 0.7618, 0.7543, 0.5169], ["O", 0.4943, 0.626, 0.8308], ["O", 0.2697, 0.3484, 0.6741], ["O", 0.4136, 0.2476, 0.9589], ["O", 0.4297, 0.155, 0.5633]]}, "definitions": "The barrier for holes is the channel's valence edge less the insulator's, and that for electrons is the insulator's conduction edge less the channel's. By our own rule, the glass's valence edge passes over one filled level for every 20 anions, which in oxides usually puts it 0.2 to 0.7 eV under the highest, and with nitrogen can put it further. Its conduction edge passes over up to as many empty levels that are spread over fewer than ten atoms.", "run_times": ["r²SCAN and HSE06 on the channel's crystal in our DFT code (8 atoms): 44 s on 16 vCPUs (Intel Xeon).", "melt, quench and vibrations of the glass with PET-MAD, 6 runs (98 atoms): 1,473 to 1,861 s each on 4 vCPUs (AMD EPYC).", "r²SCAN relaxation of the glass in our DFT code, 6 runs (98 atoms): 194 to 507 s each on 16 vCPUs (AMD EPYC, Intel Xeon).", "levels of the glass in our DFT code, once with HSE06 and twice with dielectric-dependent PBE0, 6 runs (98 atoms): 481 to 1,260 s each on 16 vCPUs (AMD EPYC, Intel Xeon).", "melt and quench of the insulator on the channel with PET-MAD, 10 runs (216 atoms): 519 to 1,538 s each on 16 vCPUs (AMD EPYC, Intel Xeon).", "r²SCAN relaxation of the stack in our DFT code, 10 runs (216 atoms): 278 to 706 s each on 16 vCPUs (AMD EPYC, Intel Xeon)."]}